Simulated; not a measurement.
{"formula": "CsNaTlAs", "space_group": "Imm2", "property": "refractive index and optical absorption", "method": {"name": "r²SCAN+rVV10 by independent particles, moved to HSE06's gap, without excitons, local fields, phonons or spin–orbit coupling", "program": "dft", "known_error": "In our tests on 54 crystals with direct gaps over 1.2 eV, it missed the refractive index measured below the gap by 3% on average, while Abbe numbers were about a quarter too high, and absorption near the edge was often only half the measured."}, "notes": ["If p, d or f levels of Tl form a band edge, spin–orbit coupling mixes them, which can brighten a weak or forbidden transition, though not one that parity forbids, and can shrink the spread between polarisations.", "Coordinates of k are in the reciprocal axes of the conventional cell."], "caution": "The crystal's structure or ground state is in some doubt; see the notes after the results.", "structure": {"cell": {"a": 4.477, "b": 5.533, "c": 11.784}, "sites": [["Cs", "2a", 0, 0, 0], ["Na", "2a", 0, 0, 0.3352], ["Tl", "2a", 0, 0, 0.6202], ["As", "2b", 0, 0.5, 0.2629]], "relaxed_in": "r²SCAN+rVV10", "starting_structure": "a calculated one from the Alexandria database"}, "values": {"refractive_index_at_long_wavelengths": 3.19, "electronic_permittivity": 10.2, "refractive_index_at_589_nm": 2.91, "refractive_index_at_589_nm_by_polarisation": {"along a": 3.48, "along b": 2.75, "along c": 2.46}, "birefringence_at_long_wavelengths": 1.111, "birefringence_at_589_nm": 1.02, "abbe_number": null, "onset_of_direct_absorption_at_1_per_μm_eV": 0.61, "onset_above_band_gap_eV": 0.15, "onset_of_direct_absorption_at_10_per_μm_eV": 1.46, "direct_absorption_at_589_nm_per_μm": 25, "efficiency_of_an_ideal_solar_cell_0.5_μm_thick_by_direct_absorption_percent": 11.3}, "ground_state": {"method": "r²SCAN+rVV10", "program": "dft", "energy_above_hull_meV_per_atom": 89, "magnetic_order": "none"}, "notes_on_the_results": {"notes": ["Every transition is moved up by 0.12 eV, which makes the least direct gap 0.58 eV, as in HSE06. The band gap in HSE06 is 0.45 eV, and without phonons nothing is absorbed between the two.", "The transition across r²SCAN+rVV10's least direct gap, at the zone-boundary point k = (0, 0, 1), is weak: its Kane energy 2|p|²/m is 0.40 eV, as a mean over polarisations (0.00 along a, 0.00 along b and 1.2 along c). The first transition at that point whose mean Kane energy is 1 eV or more lies 0.86 eV higher.", "Some polarisation reaches 1 per μm at 0.58 eV, and at 1.01 eV all of them do, a spread of 0.43 eV. By axis, it is first reached at 0.90 eV along a, 1.01 eV along b and 0.58 eV along c.", "Up to 8 eV, the mean ε₂, smoothed by 0.1 eV, has 6 peaks, of which the lowest in energy and the most prominent are 8.8 at 1.7 eV, 8.3 at 3.1 eV, 9.2 at 4.2 eV and 3.0 at 6.9 eV.", "Light of 589 nm lies above the direct gap, so the index there is the real part of a complex one, which we haven't tested and which can change fast with the wavelength. The mean index doesn't rise from 656 nm to 486, where it is 3.02 and 2.59, so it has no Abbe number.", "Sunlight (AM1.5G) offers 66.8 mA/cm² above the band gap of 0.45 eV, of which a film 500 nm thick on a mirror, with no reflection at its front, absorbs 61.7 by direct transitions. With only the radiative loss of a perfect absorber with that gap, a film's efficiency would be 11.3%.", "The onsets share the error of HSE06's gap. In our tests on 27 semiconductors to which it gave under 1 eV, HSE06 missed the measured gap by 0.2 eV on average.", "The remaining notes are on the crystal's structure and ground state.", "In r²SCAN+rVV10, a gap as narrow as this crystal's is often half the real one, or less."]}, "run_times": {"this_property": ["HSE06 single point with band energies, 2 runs (4 atoms, 135 k-points): 21 s (bands at 4 k-points) and 24 s (bands at 6 k-points) on 16 vCPUs (Intel Xeon).", "r²SCAN+rVV10 single point with independent-particle optics (4 atoms, 240 k-points, 120-point k-mesh for the optics, 49 bands, k·p interpolation between the k-points): 37 s on 4 vCPUs (Intel Xeon).", "r²SCAN+rVV10 single point with independent-particle optics (4 atoms, 240 k-points, 1 k-point for the optics, 7 empty bands): 33 s on 4 vCPUs (Intel Xeon).", "Together these used 17 vCPU-minutes."]}}